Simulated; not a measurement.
{"step": "AlI* + H* → Al* + HI*", "face": "Cu(111)", "about": "Part of a network of reactions for the thermal atomic layer deposition of Cu on itself. The slab was cut from the crystal at rev-vdW-DF2's lattice (a = 3.608 Å), and is 6.2 Å thick, with its lowest 50% of atoms held. In rev-vdW-DF2's tests of this slab with Cl, CO and an adatom, a finer k-mesh than the energies' moved an energy of adsorption by up to 0.02 eV (1.4%), a wider cell (where the site was the same) by 0.03 eV (2.2%), and more held layers by 0.04 eV (3.0%), where the percentages are of those energies' mean size.", "method": "Plane-wave PAW DFT in our DFT code. rev-vdW-DF2 made the structures and vibrations, from starts that learned potentials proposed, and r²SCAN+rVV10, optB88-vdW and RPBE are single points on those structures. optB88-vdW is close kin to rev-vdW-DF2, so their agreement shows little, and RPBE has no dispersion, so it binds large fragments too weakly. A star marks what is adsorbed. Each fragment is alone in its cell on a clean face, where a film that grows is crowded and rough. Energies are electronic, with no zero-point energy unless they say so. The slab is Cu64, with its lowest 32 atoms held, in a cell of 0.90 nm² by 25 Å, with a dipole correction. Its k-mesh is 2×2 shifted for structures and 4×4 shifted for energies, which are extrapolated from a Gaussian smearing of 0.2 eV. Each energy had a search for lower electronic states. rev-vdW-DF2's also tested for a magnet, and the other methods have spin only where it found one. Wavenumbers are with the slab held still, so by the reduced mass the stretch of a bond to one of its atoms is too low, by up to about half where that atom is much the lighter. Reactants and products are each at their lowest found, and apart, from runs that aren't among those timed here. Atoms count as bonded within 1.22 times the sum of their covalent radii plus 0.1 Å, and hollows of different stacking aren't told apart.", "search": "The learned potential PET-MAD began 36 scans and 80 guesses with the bonds half made, and refined the lowest, which it also tried at 24 other places. Another learned potential climbed from 32 copies of the lowest tops. DFT tried 2 of the lowest paths, and a lower one may exist. Moves between sites and conformers are taken to be faster than the step. One calculator jumped between all these structures, which is the likely cause of any warning on its trajectory's energy.", "known_errors": ["Against 15 barriers of small molecules on Ru, Rh, Ir and NiAl, derived from measurements (three are those of functionals that match molecular beams, one of them RPBE), the mean absolute error was 0.41 eV (46% of the mean size) in rev-vdW-DF2, 0.50 (55%) in r²SCAN+rVV10, 0.35 (39%) in optB88-vdW and 0.16 (18%) in RPBE. On average rev-vdW-DF2 put the 7 from the gas 0.56 eV (77%) too low, the 5 splittings on the surface 0.29 eV (31%) too low and the 3 recombinations 0.28 eV (22%) too high. In rev-vdW-DF2, 29 differences between them of over 0.2 eV (0.87 on average) were 58% off, and 86% had the right sign. So rev-vdW-DF2 missed our pass mark (0.2 eV and 25%, with differences under 50% off and 85% right in sign). RPBE met it. Trends between faces are barely tested. No measured case had a halogen, a precursor or a large ligand, or was on Mo or a silicide.", "In all 26 whole reactions that were checked against tabulated enthalpies (of metal halides, carbonyls and RuO₄), all four methods put the way from the gaseous precursor to the film too far uphill, by a mean 1.6 to 1.9 eV a molecule (47% to 57% of the mean size). Their spread doesn't show this error, and how it's shared among the steps is unknown.", "A random 162 steps were searched again on PET-MAD alone, about three times as hard and from another seed. In rev-vdW-DF2 its top was over 0.1 eV lower (about 14% of a typical barrier) in 24, and that much higher in 11. Only 10 of the lower ones were converged saddles that lead to the products, and those were at most 0.5 eV lower.", "As a test of the program alone, VASP made r²SCAN+rVV10 single points on the same structures for 1099 steps of smaller fragments without spin. Its barriers differed from our DFT code's by a mean 0.004 eV (0.6% of their mean size), and by at most 0.03."], "outcome": "On the lowest proposed path DFT found no saddle, and its products relaxed straight back to the reactants. The path may rise further, so the barrier is a lower bound for it. The top is no stationary point: DFT relaxed it with its reacting coordinates held where PET-MAD's path was highest, and with springs on any other bond within the adsorbate that was about to part.", "top_above_the_reactants_eV": {"rev-vdW-DF2": 1.76, "r²SCAN+rVV10": 2.0, "optB88-vdW": 1.76, "RPBE": 2.12, "range": "0.36 eV, 19% of their mean size (0.24 eV without RPBE)"}, "reaction_energy_eV": {"rev-vdW-DF2": 1.81, "r²SCAN+rVV10": 2.09, "optB88-vdW": 1.8, "RPBE": 2.14, "range": "0.34 eV, 17% of their mean size (0.29 eV without RPBE)", "signs": "agree"}, "rates": {"about": "By transition-state theory, at kT/h over the highest in free energy of the top and the two sides, with no tunnelling, diffusion or count of equivalent paths. Where two fragments meet, a constant is per site, and is to be multiplied by both coverages. The adsorbate's atoms vibrate harmonically on a rigid slab, with imaginary modes and those under 50 cm⁻¹ raised to that, which understates the entropy of what is loosely bound.", "°C": [200, 300, 400], "forward": {"rev-vdW-DF2_zero_point_change_to_the_top_eV": -0.09, "rev-vdW-DF2_prefactor_over_the_top_at_300_°C_per_s": "1.6e+14", "log10_rate_constant_per_s": {"rev-vdW-DF2": [-4.6, -1.1, 1.3], "r²SCAN+rVV10": [-7.5, -3.5, -0.7], "optB88-vdW": [-4.5, -1.0, 1.4], "RPBE": [-8.1, -4.0, -1.1], "range": [3.6, 3.0, 2.5], "range_without_RPBE": [3.0, 2.5, 2.1]}}, "backward": "In every method its free energy only falls, so it's at the theory's ceiling of kT/h, about 1e13 per s."}, "in_rev-vdW-DF2": {"apart": {"AlI*": "Al to 3 Cu", "H*": "H to 3 Cu", "Al*": "Al to 3 Cu", "HI*": "I to 1 Cu"}, "along_the_path": {"before": {"eV_against_the_top_on_the_structures_mesh": -1.4, "parting_Al1–I2_Å": 2.84, "forming_I2–H3_Å": 3.82, "bonded": "Al to 3 Cu; I to 2 Cu; H to 3 Cu"}, "top": {"eV_against_the_top_on_the_structures_mesh": 0.0, "parting_Al1–I2_Å": 5.09, "forming_I2–H3_Å": 1.71, "bonded": "Al to 3 Cu"}}, "at_the_top": {"bonds_to_the_slab_Å": {"Al1–Cu(s)": [2.42, 2.43, 2.45]}, "own_bonds_Å": {"I2–H3": 1.71}, "bader_charge_e": 0.68, "bader_charges_e": {"Al1": 0.78, "I2": -0.04, "H3": -0.07}, "work_function_eV": {"clean": 5.02, "with_it": 4.57}, "d_band_centre_of_the_bonded_atoms_when_clean_eV": -2.44, "largest_move_of_a_slab_atom_Å": 0.07, "wavenumbers_cm-1": "315i 113i 5 16 64 110 118 239 1357", "structure_Å": "Al1 0.00 0.00 1.89; I2 -2.43 -4.36 2.88; H3 -3.38 -4.87 1.56; Cu(s) -0.01 -1.54 -0.01; Cu(s) -1.33 0.72 -0.01; Cu(s) 1.30 0.71 -0.02"}}, "notes": ["In rev-vdW-DF2, r²SCAN+rVV10, optB88-vdW the top lies below the reactants or the products, so the barrier is only the rise to the higher of those."], "run_times": ["a search for a fragment's poses with the learned potential PET-MAD (66 atoms): 77 s on 16 vCPUs (AMD EPYC).", "a search for a step's saddles with the learned potential PET-MAD (67 atoms): 3,030 s on 16 vCPUs (Intel Xeon).", "rev-vdW-DF2 search for a saddle and its ends in our DFT code, with the learned potential PET-MAD choosing the steps (67 atoms): 3,302 s on 16 vCPUs (Intel Xeon).", "rev-vdW-DF2 relaxation of a slab in our DFT code (64 atoms): 33 s on 16 vCPUs (AMD EPYC).", "rev-vdW-DF2 single point on a slab in our DFT code, with a search for lower electronic states, 3 runs (64 to 67 atoms): 22 to 757 s each on 16 vCPUs (AMD EPYC).", "r²SCAN+rVV10 single point on a slab in our DFT code, with a search for lower electronic states, 2 runs (64 to 67 atoms): 210 to 340 s each on 16 vCPUs (AMD EPYC).", "optB88-vdW single point on a slab in our DFT code, with a search for lower electronic states, 2 runs (64 to 67 atoms): 73 to 95 s each on 16 vCPUs (AMD EPYC, Intel Xeon).", "RPBE single point on a slab in our DFT code, with a search for lower electronic states, 2 runs (64 to 67 atoms): 50 to 56 s each on 16 vCPUs (AMD EPYC).", "searches for saddles and their ends with a learned potential, and not DFT (67 atoms): 26 s on one shared H100.", "rev-vdW-DF2 force constants of an adsorbate by finite differences in our DFT code (67 atoms): 570 s on 16 vCPUs (Intel Xeon)."]}